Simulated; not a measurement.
{"formula": "NH4V(NH3)O(PO4)", "space_group": "P2_1", "property": "magnetic ground state among collinear orders", "method": {"name": "r²SCAN+U+rVV10 (U = 1 eV on V)", "program": "dft", "known_error": "On oxides and halides with a U in our tests, it told rightly whether a magnet has a net moment or is an antiferromagnet in 158 of 184, missed measured ordered moments by 0.3 μB on average, and gave an order to 10 of 11 that really have none. Its competing phases and elements may have used one too. Put on one zero, their energies agreed within 0.13 meV per atom in nine of ten, but about one magnetic run in fifty ended in another state."}, "notes": ["The moments are spins alone, and a site's is that within a sphere whose radius is about 0.4 of its atom's shortest bond.", "A label such as O4 counts that element's sites, in the structure's order.", "A U can give moments to a compound with one d electron that really has none, as it does the metal SrVO₃, and VO₂, whose ions really pair."], "caution": "Some of these results are doubtful; see the notes after them.", "structure": {"cell": {"a": 6.727, "b": 4.869, "c": 8.317, "beta": 90.19}, "sites": [["V", "2a", 0.1472, 0, 0.3364], ["P", "2a", 0.1293, 0.0453, 0.7242], ["O", "2a", 0.0323, 0.7182, 0.1894], ["O", "2a", 0.0782, 0.7394, 0.7258], ["O", "2a", 0.1214, 0.1679, 0.5499], ["O", "2a", 0.3282, 0.1426, 0.245], ["O", "2a", 0.3334, 0.0849, 0.7991], ["N", "2a", 0.3333, 0.5652, 0.9837], ["N", "2a", 0.3351, 0.6898, 0.4396], ["H", "2a", 0.2052, 0.5927, 0.0502], ["H", "2a", 0.2608, 0.5191, 0.4774], ["H", "2a", 0.3479, 0.7272, 0.9057], ["H", "2a", 0.3243, 0.3865, 0.9163], ["H", "2a", 0.437, 0.6328, 0.3546], ["H", "2a", 0.4134, 0.7566, 0.5371], ["H", "2a", 0.4522, 0.5568, 0.0611]], "relaxed_in": "r²SCAN+U+rVV10 (U = 1 eV on V)", "starting_structure": "a measured one from the Crystallography Open Database"}, "values": {"magnetic_order": "ferromagnetic", "kind_of_order_is_decided_in_this_method": false, "net_moment_μB_per_formula_unit": 1.0, "magnetisation_T": 0.086, "site_moments_μB": {"V": 0.71, "O4": -0.11}, "list_of_orders": [{"order": "parallel spins", "energy_meV_per_magnetic_atom": 0}, {"order": "spins opposed in none of the V–V pairs at 4.16 Å, none at 5.98 Å and all at 6.41 Å", "energy_meV_per_magnetic_atom": 0.0}, {"order": "spins opposed in none of the V–V pairs at 4.16 Å, all at 5.98 Å and none at 6.41 Å", "energy_meV_per_magnetic_atom": 0.0}, {"order": "spins opposed in none of the V–V pairs at 4.16 Å, all at 5.98 Å and all at 6.41 Å", "energy_meV_per_magnetic_atom": 0.0}, {"order": "spins opposed in all of the V–V pairs at 4.16 Å, none at 5.98 Å and none at 6.41 Å", "energy_meV_per_magnetic_atom": 0.3}]}, "ground_state": {"method": "r²SCAN+U+rVV10", "program": "dft", "energy_above_hull_meV_per_atom": 0}, "notes_on_the_results": {"notes": ["By their coarse meshes of k-points, the list's energies can be several meV off.", "The lowest orders that were compared lie within 1 meV per magnetic atom of each other, so in this method the crystal would order only below about 10 K, if at all, unless other pairs of spins couple more strongly.", "The magnetic order is undecided, since the lowest states are too close to rank with confidence. One of them has opposed spins and no net moment, and the values are for another.", "This is the lowest state found from 11 collinear starts. The list's distances and energies, per V, are from rougher runs with fewer k-points, on the structure relaxed from parallel spins. With the full k-points, and relaxed only where that promised a gain, the best other state lies within 0.1 meV per V of it. In the rougher runs, an opposed order at +0.3 meV per V has a gap in r²SCAN+U+rVV10 that is 0.07 eV wider than parallel spins'. The list leaves out further states, from +0.3 up.", "The electrons with a U may settle in several states, and this is the lowest that a search found in this cell."]}}